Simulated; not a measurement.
{"formula": "MnNiZnGa", "space_group": "F-43m", "property": "plasma frequency and Fermi velocity", "method": {"name": "r²SCAN", "program": "The DFT code and BoltzTraP2 26.3.1", "known_error": "In our tests on 28 metals, its plasma frequencies missed the measured ones by 13% in the median and were mostly too high, most of all in the magnets Fe and FeSn, at 1.7 and 2.6 times the measured."}, "notes": ["BoltzTraP2 interpolated the bands from 145 irreducible k-points. The sums over the Fermi surface are at 300 K, without spin–orbit coupling. The plasma frequency is Drude's, unscreened. All electrons are taken to have one mean free path λ, which isn't calculated. Correlations that make electrons heavier are left out.", "These are the figures of the magnetic order that is given, and can change much with that order.", "The remaining notes are on the crystal's structure and ground state.", "r²SCAN can give a metal moments that are too large, or that the real one lacks, and can choose the wrong order."], "structure": {"cell": {"a": 5.916}, "sites": [["Mn", "4a", 0, 0, 0], ["Ni", "4b", 0.5, 0.5, 0.5], ["Zn", "4c", 0.25, 0.25, 0.25], ["Ga", "4d", 0.75, 0.75, 0.75]], "relaxed_in": "r²SCAN", "starting_structure": "a calculated one from the Open Quantum Materials Database"}, "values": {"plasma_frequency_eV": 6.37, "rms_fermi_velocity_1e5_m_per_s": 7.2, "resistivity_times_mean_free_path_1e-16_ohm_m2": 10.4, "spin_polarisation_of_current_percent": 74}, "ground_state": {"method": "r²SCAN", "program": "dft", "energy_above_hull_meV_per_atom": 64, "magnetic_order": "ferromagnetic"}, "notes_on_the_results": {"notes": ["The mean plasma frequency is 5.94 eV for the majority spin and 2.31 eV for the minority spin, which add in squares. In these sums the two spins have 0.15 and 0.24 states per eV and atom, with root-mean-square velocities of 10.9 and 3.32 × 10⁵ m/s. With one relaxation time, the current's spin polarisation is 74%, in favour of the majority spin."]}, "run_times": {"this_property": ["r²SCAN single point with band energies, 3 runs (4 atoms, 16×16×16 k-mesh, spin-polarised): from 31 s (bands at 56 k-points) to 51 s (bands at 320 k-points) on 4 vCPUs (Intel Xeon), summing to 1.9 min.", "BoltzTraP2, band interpolation and Boltzmann transport, 2 runs (4 atoms, 7 bands): 13 s (145 irreducible k-points) and 14 s (56 irreducible k-points) on 4 vCPUs (Intel Xeon).", "Together these used 9.5 vCPU-minutes."]}}